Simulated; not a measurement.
{"formula": "MoS2", "space_group": "P6_3/mmc", "property": "point defect", "of": {"defect": "B on Mo's site"}, "method": {"name": "r²SCAN+rVV10 supercell at one k-point, searched from several starting structures in PBEsol, corrected for its size, and set against HSE06's band edges, with the energies of the states that are stable or nearly so from a larger supercell of 114 atoms", "program": "VASP 6.6.1, with our DFT code for the band edges and the permittivity, and pydefect 0.10.1 for the correction", "known_error": "This sort of defect wasn't checked systematically, but donors' levels deeper than 0.1 eV were 0.4 eV from measured ones on average, and anion vacancies' 0.6 eV; formation energies were 0.5 eV off for Schottky and Frenkel pairs, nearly all in halides, and a like calculation of neutral oxygen vacancies was 0.8 eV off; those tests had no larger supercell."}, "notes": ["Charges from +1 to −1 were calculated, in a supercell of 54 atoms whose images lie 9.5 Å apart. There, at one mean-value k-point, away from Γ, VASP relaxed 13 defect structures with PBEsol, and then, with r²SCAN+rVV10, the best at each charge that the defect held. A relaxation stops, often at its first step in the second functional, once it is predicted to gain under 4 meV more in the first or 8 meV in the second, and that gain is counted. One that runs out of steps may have up to 50 meV left. The size correction (after Kumagai and Oba) uses a static permittivity of 5.8 to 14.8 by axis."], "caution": "Some of these results are doubtful; see the notes after them.", "values": {"host_band_gap_eV": 1.47, "stable_charges": null, "transition_levels": [{"charges": "0/-1", "above_valence_band_eV": null, "below_conduction_band_eV": null}], "formation_energy_with_fermi_level_at_valence_band_top_eV": {"0": null, "-1": 4.15}, "formation_energy_with_fermi_level_in_mid_gap_eV": null, "growth_for_these_energies": {"favours_the_defect": "most", "chemical_potentials_from_elements_at_0_K_eV": {"B": -1.35, "Mo": -2.97}, "in_equilibrium_with": ["solid BS₂"]}, "unpaired_electrons": {"0": 1, "-1": null}}, "structure": {"cell": {"a": 3.173, "c": 12.435}, "sites": [["Mo", "2c", "1/3", "2/3", 0.25], ["S", "4f", "1/3", "2/3", 0.6249]], "relaxed_in": "r²SCAN+rVV10", "starting_structure": "a measured one from the Crystallography Open Database"}, "ground_state": {"method": "r²SCAN+rVV10", "program": "our DFT code", "energy_above_hull_meV_per_atom": 0, "magnetic_order": "none"}, "notes_on_the_results": {"notes": ["Aligned by the mean electrostatic potential, HSE06's valence-band top lies 0.28 eV below r²SCAN+rVV10's, and its conduction-band bottom 0.18 eV above r²SCAN+rVV10's, whose gap is 1.02 eV with the supercell's settings. Unless it is said below, a deep level stays put while those edges move, so its depth changes by that edge's shift.", "With r²SCAN+rVV10, VASP also relaxed the states that are stable or nearly so in a larger supercell, of 114 atoms whose images lie 13.8 Å apart, and corrected them likewise. That changed their energies by +0.09 eV at 0 and +0.01 eV at −1. The results include those changes, while the structures, the relaxation that follows a capture and the energy of any state that wasn't run there are the first cell's. Counting from the valence-band top, the first cell alone gave (0/−1) at 0.50 eV. Not all of that is settled.", "Not every state passed its checks in the larger supercell: at a charge of +1, a filled level lies too near an empty one there to be sure that it holds its electrons. So that cell gives no settled energy at a charge of +1. Any figure for that charge is only rough, and takes its change from the nearest states that passed, as +0.09 eV at +1.", "It isn't known whether the defect can turn positive.", "At a charge of −1, it has 4 S at 1.90 to 1.93 Å, where Mo had 6 S at 2.40 Å (of which 2 S are now 3.23 Å away), and lies 0.9 Å off the site, and one S atom has moved 1.0 Å towards the defect's site. At a charge of 0, with one unpaired electron and 74% of the atoms' spin on four Mo, it has 4 S at 1.90 to 1.95 Å, where Mo had 6 S at 2.40 Å (of which 2 S are now 3.26 Å away), and lies 0.9 Å off the site, and one S atom has moved 1.0 Å towards the defect's site.", "The following capture's numbers are only for information, and aren't settled, since the energy of one of its two charges isn't. At a charge of 0 the defect can capture an electron from the conduction-band bottom, which frees 1.05 eV. The atoms then move, by 0.9 amu^½ Å in mass-weighted distance, and give 0.04 eV to phonons, so the emission peaks at 1.02 eV. They relax too little within the cell for the phonons' energy to be told from noise, but by a classical estimate the band is 0.10 eV wide at half its height at 300 K. As it came, that energy is 33 meV, for a Huang–Rhys factor of 1.1, which is only for information. The two states' parabolas cross 6.9 eV up, which is the classical barrier to capture without light. Any error in HSE06's gap passes into these energies. With so little relaxation the barrier can't be told from noise either. In our tests in GaN, this method's emission peaks were 0.15 to 0.9 eV too low.", "The spin isn't settled, since in the first supercell, with two unpaired electrons the charge of −1 lies only about 0.13 eV higher than with none.", "This method gives each carrier all of its band edge's move from r²SCAN to HSE06, or none of it, though a carrier may really take a part. Carriers that several atoms near the defect share, or that spread widely only in the larger supercell, are given none, which may leave the calculated state too low at a charge of +1 and 0. So the energy at a charge of +1 or 0 turns on that, and isn't settled. That leaves the list of stable charges and the level (0/−1) unsettled.", "These numbers aren't settled, and are only for information. The charges that came out stable are 0 and −1. With the Fermi level at the valence-band top, the formation energy came out at 3.77 eV at a charge of +1 and 3.73 eV at 0. Counted from the valence-band top, the runs put the level (0/−1) at 0.42 eV. In mid-gap the formation energy came out at 3.41 eV.", "No charge more negative than −1 was calculated, though it may reach one, so a level may be missing, and the formation energy too high. This B has three valence electrons fewer than the Mo that it replaces, so the defect could take electrons as far as a charge of −3, and may well have further acceptor levels. Each charge's spin was chosen at a k-point that splits degenerate levels, and in PBEsol unless another came close there, so a higher one may be the true one. Only the nearest neighbours are listed, so longer bonds may be left out.", "The remaining notes are on the crystal's structure and ground state.", "At its size, the gap in r²SCAN+rVV10 is typically 20 to 40% too narrow, by our tests, and can be under half the real one."]}, "run_times": {"this_property": ["Our DFT code, r²SCAN single point, 2 runs (6 atoms): 4 s (98 k-points) and 9 s (432 k-points) on 4 vCPUs (Intel Xeon).", "Our DFT code, r²SCAN single point with band energies, 4 runs (6 atoms): from 7 s (98 k-points, bands at 8 k-points) to 11 s (98 k-points, bands at 79 k-points) on 4 vCPUs (Intel Xeon), summing to 34 s.", "Our DFT code, HSE06 single point with band energies (6 atoms, 243 k-points, bands at 4 k-points): 47 s on 16 vCPUs (Intel Xeon).", "Our DFT code, r²SCAN DFPT Γ-point phonons, permittivity and Born charges with their ground state (6 atoms, 243 k-points, further k-points of its own for the field's response): 12 s on 16 vCPUs (Intel Xeon).", "pydefect, finite-size charge corrections, 17 runs: 2 to 3 s each on 4 vCPUs (AMD EPYC), summing to 35 s.", "Its runs, timed or not, include those on the perfect crystal, and any on an element, but not those behind its hull of competing phases."]}}